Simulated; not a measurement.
{"material": "amorphous In₁₃Te₈₇", "family": "infrared chalcogenide glasses", "design": {"base": "Te", "second": "In", "second_percent": 13, "third": null, "third_percent": 0, "fourth": null, "fourth_percent": 0}, "nominal_atomic_percent": {"In": 13.0, "Te": 87.0}, "method": "One cell of this glass. A learned potential (a NEP) made a melt of about 100 atoms at 1400 K. The DFT code then cooled it on r²SCAN+rVV10's own forces, from 1200 to 300 K at 14 K/ps under 0.3 GPa, at Γ, with large-core PAW datasets, a cutoff of 300 eV, a smearing of 0.15 eV, steps of 12 fs and a loose convergence of the electrons. It then relaxed the atoms and the volume at 0 K, with its usual datasets. One cell's values scatter about the glass's. The load was chosen to bring six trial glasses near their measured densities when a learned potential cooled them. So fast a quench leaves more disorder than a real glass has, and the composition may really crystallise or unmix. The DFT code calculated the cells in r²SCAN+rVV10 at Γ, without spin. A cell counts as relaxed if no force is over 0.15 eV/Å. A learned potential proposes how the ions follow a strain or a field, and directions in which it slides are pinned. That can leave one cell's modulus a fifth too high. The moduli are Voigt's averages, an upper bound. Neighbours are counted within 0.4 Å of the sum of their covalent radii but not across four-membered rings, and their means are over the atoms. The mean bond length averages each kind of bond's median. The formation energy is from the elements' crystals, in the same build and at the same cutoff but on their own k-meshes, with no correction. The electrons' responses are plain r²SCAN's. ε∞ and the Born charges are by perturbation theory, on a shifted 2×2×2 mesh. The spectrum is the DFT code's, of independent electrons on a 2×2×2 mesh, with the empty bands raised by HSE06's shift. Tauc's line is fitted where α is 100,000 to 400,000 per cm. The index is at 1550 nm, from that spectrum alone. The index leaves out the defects' absorption, below the Tauc gap or under 0.25 eV in r²SCAN. From that cut up to the foot of the range of Tauc's fit, or to 0.2 eV above the cut if that is higher, ε₂ is capped by a curve of Tauc's form, (1 − cut/E)², which is scaled to meet the spectrum there, so that ε₂ falls to zero with no step. That shape is a choice. The cut, and the share of ε₂ that the cap keeps, are the whole glass's. A nearly gapless cell's index can be a fifth from the others'. The gap between a cell's HSE06 levels is left out where its gap at Γ in r²SCAN+rVV10 is under 0.25 eV, as such a cell may have a lower state with spin.", "check_against_measurements": "None of these values has been checked against measurements.", "atoms_in_the_cell": {"In": 12, "Te": 85}, "density_g_per_cm3": 5.683, "youngs_modulus_gpa": null, "mean_coordination": 2.557, "mean_bond_length_angstrom": 2.822, "formation_energy_ev_per_atom": -0.023, "refractive_index": 4.31, "tauc_gap_ev": 0.723, "bulk_modulus_gpa": null, "shear_modulus_gpa": null, "hse06_gap_between_levels_at_gamma_ev": null, "failures": ["It gave no response to a field. Its gap in r²SCAN is under 0.25 eV, at Γ or on a 2×2×2 mesh, which is too narrow for a response to a field."], "structure_relaxed_by_dft": {"cubic_cell_side_angstrom": 15.286, "positions_angstrom": {"In": [[4.782, 3.282, 10.12], [14.775, 6.568, 15.003], [2.893, 1.973, 13.456], [11.935, 10.121, 0.694], [13.187, 5.046, 5.905], [9.63, 0.668, 3.649], [11.518, 7.052, 12.845], [3.523, 5.542, 13.297], [4.466, 8.565, 10.561], [5.863, 0.155, 11.67], [3.915, 11.238, 8.238], [7.231, 11.405, 10.983]], "Te": [[1.085, 11.329, 8.142], [0.319, 0.058, 7.982], [1.964, 15.083, 10.212], [9.507, 5.138, 12.339], [0.848, 11.703, 11.272], [12.3, 3.078, 12.601], [2.31, 3.859, 11.319], [2.178, 11.683, 14.467], [4.402, 11.406, 11.042], [7.201, 9.814, 2.165], [13.018, 8.609, 8.402], [13.032, 15.114, 5.391], [3.87, 6.141, 7.248], [3.33, 9.544, 4.655], [14.588, 9.545, 15.061], [8.443, 6.763, 10.381], [9.491, 6.062, 7.875], [8.515, 5.137, 1.466], [4.995, 3.408, 14.714], [10.67, 5.212, 4.427], [2.225, 6.536, 0.291], [8.217, 9.806, 4.759], [14.583, 1.43, 12.706], [13.464, 14.254, 13.904], [14.066, 5.982, 12.366], [6.04, 4.614, 8.008], [14.371, 13.896, 3.197], [1.609, 13.704, 4.424], [0.797, 8.965, 11.846], [12.029, 2.493, 7.136], [0.642, 2.478, 15.021], [5.568, 1.798, 5.664], [3.488, 4.924, 4.687], [11.933, 11.013, 3.308], [10.743, 8.736, 4.327], [5.381, 11.597, 4.451], [8.121, 14.056, 7.766], [6.487, 13.183, 0.071], [10.735, 12.19, 14.439], [0.428, 9.29, 2.257], [8.249, 1.595, 8.564], [14.898, 4.763, 3.47], [12.367, 2.367, 1.626], [3.056, 0.829, 2.174], [2.797, 10.743, 1.665], [12.906, 5.94, 1.723], [6.637, 2.839, 12.222], [8.501, 13.716, 5.015], [2.919, 2.511, 5.912], [0.358, 4.632, 7.4], [9.581, 2.936, 0.138], [10.726, 7.672, 0.183], [1.122, 7.207, 5.519], [9.553, 2.908, 5.501], [13.814, 8.171, 5.746], [5.76, 8.967, 7.912], [0.928, 11.178, 5.361], [8.195, 13.993, 11.285], [6.762, 3.832, 3.148], [4.617, 13.301, 6.518], [14.618, 1.953, 3.44], [5.595, 7.259, 12.699], [10.816, 13.497, 8.77], [10.573, 9.053, 11.07], [7.17, 6.439, 4.337], [5.394, 0.021, 3.342], [12.095, 6.032, 8.73], [10.472, 0.901, 12.631], [12.445, 10.834, 12.34], [13.558, 12.01, 10.108], [12.064, 12.615, 6.552], [10.622, 1.931, 9.898], [7.56, 1.232, 1.624], [1.942, 7.719, 9.694], [0.411, 13.703, 0.129], [5.172, 7.679, 2.939], [3.749, 14.64, 13.256], [2.883, 3.682, 1.621], [8.104, 9.836, 13.097], [11.457, 15.052, 1.714], [8.746, 12.42, 1.519], [14.519, 2.499, 8.849], [4.418, 0.556, 9.131], [5.752, 10.602, 14.558], [8.021, 10.56, 8.434]]}}, "notes_on_the_results": {"why_null": "Values of hse06_gap_between_levels_at_gamma_ev that aren't known to be sound are left out. Values of youngs_modulus_gpa, bulk_modulus_gpa and shear_modulus_gpa that aren't known to be sound are left out."}, "run_times": ["melt and quench on a learned NEP in LAMMPS, and an anneal on PET-MAD-S 1.6, of which only 4 hot melts are used here, 6 runs (97 to 104 atoms): 841 to 1,400 s each on 4 vCPUs (AMD EPYC).", "r²SCAN+rVV10 dynamics in the DFT code, for one of a quench's four stages, 16 runs (97 to 104 atoms): 155 to 255 s each on one H100.", "r²SCAN+rVV10 relaxation, 4 runs (97 to 104 atoms): 168 to 450 s each on 8 vCPUs (Intel Xeon).", "r²SCAN optical spectrum and HSE06 levels in the DFT code, 4 runs (97 to 104 atoms): 177 to 424 s each on 16 vCPUs (AMD EPYC, Intel Xeon).", "r²SCAN+rVV10 elastic constants in the DFT code, with the ions' moves proposed by the learned potential PET-MAD-S 1.6, 4 runs (97 to 104 atoms): 208 to 640 s each on 16 vCPUs (AMD EPYC, Intel Xeon).", "r²SCAN response to a field in the DFT code, 2 runs (97 to 104 atoms): 25 to 37 s each on one H100.", "r²SCAN+rVV10 force constants in the DFT code, along moves proposed by the learned potential PET-MAD-S 1.6, 2 runs (97 to 104 atoms): 180 to 233 s each on 16 vCPUs (AMD EPYC)."]}